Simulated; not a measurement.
{"formula": "RaYb2Mn2O7", "space_group": "I4/mmm", "property": "band gap", "method": {"name": "HSE06, without phonons or spin–orbit coupling", "program": "dft", "known_error": "In our tests HSE06 left no gap in two magnets that are measured to have one of about 1 eV or more."}, "notes": ["The calculation keeps the crystal's symmetry, so it could miss a gap that needs orbitals or charges to order, or atoms to pair.", "The remaining notes are on the crystal's structure and ground state.", "Nearly all the compounds of Ra from which the hull is built are copies of like elements' compounds, so a missing competing phase is likelier than usual.", "r²SCAN binds trivalent Yb too weakly, by about 0.6 eV for each Yb atom beyond its usual error, and divalent YbCl₂ by 0.4, in our tests against measurement. It also puts Yb's filled 4f levels too high, which narrows the gap of a compound of divalent Yb or closes it.", "r²SCAN+U can choose the wrong magnetic order, or give one to a crystal that really has none."], "caution": "The crystal's structure or ground state is in some doubt; see the notes after the results.", "values": {"band_gap_eV": 0.0, "sizes_of_the_largest_moments_within_atomic_spheres_μB": {"Mn": 3.48, "Yb": 0.98}}, "structure": {"cell": {"a": 3.916, "c": 19.546}, "sites": [["Ra", "2a", 0, 0, 0], ["Yb", "4e", 0, 0, 0.1832], ["Mn", "4e", 0, 0, 0.394], ["O", "2b", 0, 0, 0.5], ["O", "4e", 0, 0, 0.2931], ["O", "8g", 0, 0.5, 0.1132]], "relaxed_in": "r²SCAN+U (U = 1.7 eV on Mn)", "starting_structure": "a guess, made by putting other elements into another crystal's structure, with its cell estimated from like compounds, by learned potentials and a fit to DFT's volumes"}, "ground_state": {"method": "r²SCAN+U", "program": "dft", "energy_above_hull_meV_per_atom": 87, "band_gap_eV": 0.0, "magnetic_order": "antiferromagnetic"}, "notes_on_the_results": {"notes": ["The remaining notes are on the crystal's structure and ground state.", "The crystal comes out as a metal with its U, which suits insulators: a U favours moments, and an order of charges or orbitals that would open a gap can be missed."]}, "run_times": {"this_property": ["HSE06 single point with band energies, 2 runs (24 atoms, 25 k-points, bands at 3 k-points, spin-polarised): 9.0 to 9.5 min each on 32 vCPUs (Intel Xeon).", "PBEsol+U single point, 6 runs (24 atoms, 16 k-points, spin-polarised): 44 to 95 s each on 4 vCPUs (Intel Xeon), summing to 6.7 min.", "PBEsol+U search for the lowest filling of the orbitals (24 atoms, 16 k-points, spin-polarised, light settings): 48 s on 4 vCPUs (Intel Xeon).", "Together these used 10 vCPU-hours."]}}